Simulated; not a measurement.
{"formula": "CaMnCl6", "space_group": "C2", "property": "band gap", "method": {"name": "HSE06, without phonons or spin–orbit coupling", "program": "dft", "known_error": "In our tests on 44 magnetic insulators of 3d metals, HSE06 missed the measured gap, mostly an edge of absorption, by 0.7 eV on average, and was usually too wide."}, "notes": ["The least direct gap is taken within one spin.", "Coordinates of k are in the reciprocal axes of the conventional cell.", "The remaining notes are on the crystal's structure and ground state.", "r²SCAN+U+rVV10 can choose the wrong magnetic order, or give one to a crystal that really has none."], "caution": "The crystal's structure or ground state is in some doubt; see the notes after the results.", "values": {"band_gap_eV": 1.94, "gap_type": "indirect", "valence_top_at": "Γ", "conduction_bottom_at": "zone-boundary point k = (0, 1, 0.5)", "least_direct_gap_eV": 2.22, "least_direct_gap_at": "zone-boundary point k = (0, 1, 0.5)", "sizes_of_the_largest_moments_within_atomic_spheres_μB": {"Mn": 3.18}}, "structure": {"cell": {"a": 6.483, "b": 11.248, "c": 6.075, "beta": 111.13}, "sites": [["Ca", "2a", 0, 0, 0], ["Mn", "2a", 0, 0.3314, 0], ["Cl", "4c", 0.2242, 0.1899, 0.2448], ["Cl", "4c", 0.2183, 0.4767, 0.2406], ["Cl", "4c", 0.2138, 0.3274, 0.7722]], "relaxed_in": "r²SCAN+U+rVV10 (U = 1.7 eV on Mn)", "starting_structure": "a guess, made by putting other elements into another crystal's structure, and relaxing or resizing it with learned potentials"}, "ground_state": {"method": "r²SCAN+U+rVV10", "program": "dft", "energy_above_hull_meV_per_atom": 42, "band_gap_eV": 1.11, "magnetic_order": "ferromagnetic", "kind_of_order_is_decided_in_this_method": false}, "notes_on_the_results": {"notes": ["Both edges belong to the majority spin.", "The remaining notes are on the crystal's structure and ground state.", "The magnetic order is undecided, since the lowest states are too close to rank with confidence.", "The gap depends on the order: in r²SCAN+U+rVV10 and on the same k-points, another state, with opposed spins and no net moment, has a gap that is 0.20 eV wider."]}, "run_times": {"this_property": ["HSE06 single point with band energies (8 atoms, 36 k-points, bands at 7 k-points, spin-polarised): 44 s on 16 vCPUs (Intel Xeon)."]}}